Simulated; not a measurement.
{"formula": "NaOsBr6", "space_group": "C2/c", "property": "magnetic ground state among collinear orders", "method": {"name": "r²SCAN+rVV10", "program": "dft", "known_error": "On insulators without a U in our tests, it told rightly whether a magnet has a net moment or is an antiferromagnet in 124 of 135, missed measured ordered moments by 0.4 μB on average, and gave an order to 9 of 22 that really have none. Its competing phases and elements may have used any of our builds. Put on one zero, their energies agreed within 0.13 meV per atom in nine of ten, but about one magnetic run in fifty ended in another state."}, "notes": ["The moments are spins alone, and a site's is that within a sphere whose radius is about 0.4 of its atom's shortest bond. That holds only a third to three quarters of a 4d or 5d ion's spin.", "A label such as Br1 counts that element's sites, in the structure's order.", "The values with spin–orbit coupling rest on a further run, with no atom moved and the spins started along c. All the others leave it out.", "Without a U, the gap in r²SCAN+rVV10 of a compound with moments on an open d shell can be several times too narrow.", "With spin–orbit coupling a gap in r²SCAN+rVV10 is usually too narrow, so it needn't be nearer the real one than the gap without.", "The magnetic orders were compared without spin–orbit coupling, which is strong on Os, and can change which is lowest."], "caution": "Some of these results are doubtful; see the notes after them.", "structure": {"cell": {"a": 9.843, "b": 8.152, "c": 11.508, "beta": 79.83}, "sites": [["Na", "4e", 0, 0.0247, 0.25], ["Os", "4c", 0.25, 0.25, 0], ["Br", "8f", 0.0189, 0.3343, 0.096], ["Br", "8f", 0.179, 0.2708, 0.8027], ["Br", "8f", 0.1807, 0.0404, 0.5152]], "relaxed_in": "r²SCAN+rVV10", "starting_structure": "a calculated one from the Alexandria database"}, "values": {"magnetic_order": "antiferromagnetic", "kind_of_order_is_decided_in_this_method": true, "net_moment_μB_per_formula_unit": 0.0, "site_moments_μB": {"Os": [1.61, -1.61], "Br1": [0.09, -0.09], "Br2": [0.05, -0.05], "Br3": [0.07, -0.07]}, "with_spin_orbit": {"sizes_of_spin_moments_μB": {"Os": 1.52}}, "without_it_on_the_same_k_points": {"sizes_of_spin_moments_μB": {"Os": 1.61}}, "list_of_orders": [{"order": "the ground state's order (spins opposed in all of the Os–Os pairs at 6.43 Å and all at 6.93 Å)", "energy_meV_per_magnetic_atom": -53}, {"order": "spins opposed in all of the Os–Os pairs at 6.43 Å and half at 6.93 Å", "energy_meV_per_magnetic_atom": -53}, {"order": "spins opposed in all of the Os–Os pairs at 6.43 Å and none at 6.93 Å", "energy_meV_per_magnetic_atom": -51}, {"order": "spins opposed in half of the Os–Os pairs at 6.43 Å and half at 6.93 Å", "energy_meV_per_magnetic_atom": -35}, {"order": "parallel spins", "energy_meV_per_magnetic_atom": 0}]}, "ground_state": {"method": "r²SCAN+rVV10", "program": "dft", "energy_above_hull_meV_per_atom": 12}, "notes_on_the_results": {"notes": ["By their coarse meshes of k-points, the list's energies can be several meV off.", "The crystal's relaxation moved far from the starting structure.", "Spins are opposed in all of the Os–Os pairs at 6.39 Å and in all at 6.88 Å. The spins form alternating (100) layers, 4.8 Å apart. With its spins parallel, the net moment is 3.00 μB per formula unit, which counts the spin outside the spheres too.", "This is the lowest state found from 14 collinear starts. The list's distances and energies, per Os, are from rougher runs with fewer k-points, on the structure relaxed from parallel spins. With the two compared states relaxed and with the full k-points, this state lies 54 meV per Os below parallel spins. The list leaves out further states, from −26 up.", "The ground state's band edges weren't searched for again with spin–orbit coupling, so its gap with that may be too wide."]}}